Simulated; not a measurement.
{"formula": "Bi(N3)3", "space_group": "P-1", "property": "band gap", "method": {"name": "HSE06, without phonons or spin–orbit coupling, but for the values that name the coupling", "program": "dft", "known_error": "In our tests on 56 compounds of Tl, Pb or Bi, HSE06 without spin–orbit coupling missed the measured gap by 0.5 eV on average, and was usually too wide."}, "notes": ["The change that spin–orbit coupling makes to the gap is from HSE06 made self-consistent with it.", "In our tests on 16 gaps under 4 eV, HSE06 with the coupling was 0.2 eV narrower than measured on average, and it can be 1 eV narrower in an ionic crystal.", "Coordinates of k are in the reciprocal axes of the conventional cell.", "The remaining notes are on the crystal's structure and ground state.", "r²SCAN makes azides too stable beside N₂. So an azide can seem stable though the real one would release energy by giving off N₂."], "structure": {"cell": {"a": 6.397, "b": 6.746, "c": 6.794, "alpha": 79.99, "beta": 68.96, "gamma": 82.74}, "sites": [["Bi", "2i", 0.1884, 0.4156, 0.197], ["N", "2i", 0.1199, 0.6728, 0.4263], ["N", "2i", 0.1373, 0.3875, 0.8542], ["N", "2i", 0.192, 0.8359, 0.3539], ["N", "2i", 0.1857, 0.9131, 0.7898], ["N", "2i", 0.2655, 0.9895, 0.2849], ["N", "2i", 0.2759, 0.3389, 0.6922], ["N", "2i", 0.2883, 0.8006, 0.8706], ["N", "2i", 0.3942, 0.6772, 0.9571], ["N", "2i", 0.4006, 0.295, 0.535]], "relaxed_in": "r²SCAN+rVV10", "starting_structure": "a measured one from the Crystallography Open Database"}, "values": {"band_gap_eV": 2.99, "gap_type": "indirect", "valence_top_at": "Γ", "conduction_bottom_at": "zone-boundary point k = (0, 0.5, 0)", "least_direct_gap_eV": 3.06, "least_direct_gap_at": "Γ", "band_gap_with_spin_orbit_eV": 2.46, "least_direct_gap_with_spin_orbit_eV": 2.51}, "ground_state": {"method": "r²SCAN+rVV10", "program": "dft", "energy_above_hull_meV_per_atom": 567, "band_gap_eV": 2.45, "band_gap_with_spin_orbit_eV": 1.96, "magnetic_order": "none"}, "notes_on_the_results": {"notes": ["The remaining notes are on the crystal's structure and ground state.", "Its volume ends 5% smaller than in the measured structure from which it began. The calculation leaves out thermal and zero-point expansion."]}, "run_times": {"this_property": ["HSE06 single point with band energies, 2 runs (20 atoms): 15 s (18 k-points, bands at 2 k-points) and 26 s (36 k-points, bands at 6 k-points) on 16 vCPUs (AMD EPYC).", "HSE06+SOC single point with band energies (20 atoms, 18 k-points, bands at 2 k-points): 84 s on 16 vCPUs (AMD EPYC).", "Together these used 33 vCPU-minutes."]}}